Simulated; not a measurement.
{"formula": "KNaOsO4", "space_group": "I-4", "property": "orbital make-up of the electronic states", "method": {"name": "r²SCAN, with Löwdin's projections of the states", "program": "our DFT code", "known_error": "In our tests on 61 crystals, our DFT code and VASP agreed within 0.05 eV on a centre and 1 point on a share nine times in ten, but another choice of orbitals often changes a share by 10 to 60% of itself, and typically moves a centre by 0.1 eV, or by 0.3 for an early metal's d and 0.7 for a metal's p."}, "notes": ["Our DFT code projects the states on free atoms' orbitals, made orthogonal by Löwdin's method, and our own script averages over energy, so counts and shares are approximate.", "A shell's centre is the mean energy of the middle 80% of its filled states, over all its element's atoms, and its marks are the means around their 10% and 90% points. Its count includes its share of the bonds, so a formally empty shell has one too.", "What a shell has below the lowest energy that is counted, as in the 2s bands of N, O and F, is left out, so its count can be short.", "Energies are from the valence-band top, and states are counted down to −12 eV, or −17 for K 3p. A shell may have gaps between its marks, so its centre is a mean and needn't be a level. Weight in a distant band can pull a mark far out, and the centre too.", "The shares of the highest filled and the lowest empty state are means over any states that are degenerate with them. Those within 0.3 eV can differ, since a flatter band nearby can outweigh that state.", "The rest of the states lies in shells that aren't named, such as most elements' outer s, or in no orbital, as between the atoms. Most metals' empty p shells aren't projected on, so their neighbours' counts and shares take in part of that weight.", "These states are calculated without spin–orbit coupling, which would split Os 5d.", "The remaining notes are on the crystal's structure and ground state.", "The gap in r²SCAN is typically 20 to 30% too narrow, by our tests."], "values": {"filled_shells": {"K 3p": {"electrons_per_atom": 6.0, "centre_eV": -12.93, "lower_mark_eV": -13.0, "upper_mark_eV": -12.9}, "Os 5d": {"electrons_per_atom": 5.1, "centre_eV": -5.37, "lower_mark_eV": -6.8, "upper_mark_eV": -0.5}, "O 2p": {"electrons_per_atom": 4.8, "centre_eV": -3.68, "lower_mark_eV": -6.3, "upper_mark_eV": -1.8}}, "shares_within_0.3_eV_of_the_valence_band_top_percent": {"O 2p": 43, "Os 5d": 40, "the rest": 17}, "shares_within_0.3_eV_of_the_conduction_band_bottom_percent": {"Os 5d": 47, "O 2p": 46, "the rest": 7}, "shares_of_the_highest_filled_state_percent": {"O 2p": 43, "Os 5d": 37, "the rest": 20}, "shares_of_the_lowest_empty_state_percent": {"Os 5d": 48, "O 2p": 41, "the rest": 11}}, "structure": {"cell": {"a": 6.008, "c": 7.464}, "sites": [["K", "2a", 0, 0, 0], ["Na", "2b", 0, 0, 0.5], ["Os", "2c", 0, 0.5, 0.25], ["O", "8g", 0.1595, 0.2688, 0.3233]], "relaxed_in": "r²SCAN", "starting_structure": "a calculated one from the Alexandria database"}, "ground_state": {"method": "r²SCAN", "program": "our DFT code", "energy_above_hull_meV_per_atom": 98, "magnetic_order": "none"}, "notes_on_the_results": {"notes": ["The highest energy at which K 3p holds most of the states is −12.89 eV, and the next band begins 5.85 eV above that."]}, "run_times": {"this_property": ["Our DFT code, r²SCAN single point with density of states (7 atoms, 6×6×6 k-mesh, 13×13×13 k-mesh for the density of states): 8 s on 16 vCPUs (AMD EPYC)."]}}